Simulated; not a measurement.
{"formula": "BaYAuS3", "space_group": "Cmcm", "property": "effective masses", "method": {"name": "r²SCAN without spin–orbit coupling or phonons, as the bare bands' conductivity masses, averaged over each edge's carriers at 300 K", "program": "The DFT code and BoltzTraP2 26.3.1", "known_error": "In our tests against HSE06 with spin–orbit coupling, r²SCAN's mean masses were 8% off for the electrons of 12 semiconductors and 13% off for the holes of nine, which were mostly too light."}, "notes": ["A carrier's mass is the harmonic mean over directions.", "The distance to the next band is the least at one k-point, among the states within 0.1 eV of the edge.", "Spin–orbit coupling on its heavy atoms can change the masses markedly.", "Coordinates of k are in the reciprocal axes of the conventional cell.", "The remaining notes are on the crystal's structure and ground state.", "The gap in r²SCAN is typically 20 to 30% too narrow, by our tests."], "values": {"electron_mass_mₑ": 0.92, "electron_masses_by_direction_mₑ": {"along a": 0.52, "along c": 1.4, "along b": 1.6}, "electron_density_of_states_mass_mₑ": 1.0, "effective_density_of_conduction_states_at_300_K_per_cm3": 2.6e+19, "conduction_bottom_at": "zone-boundary point k = (0, 1, 0)", "distance_to_the_next_conduction_band_eV": 0.13, "hole_mass_mₑ": 0.99, "hole_masses_by_direction_mₑ": {"along a": 0.52, "along c": 1.3, "along b": 2.8}, "hole_density_of_states_mass_mₑ": 1.1, "effective_density_of_valence_states_at_300_K_per_cm3": 2.9e+19, "valence_top_at": "Γ", "distance_to_the_next_valence_band_eV": 0.04}, "structure": {"cell": {"a": 4.101, "b": 13.729, "c": 10.342}, "sites": [["Ba", "4c", 0, 0.2541, 0.25], ["Y", "4a", 0, 0, 0], ["Au", "4c", 0, 0.5402, 0.25], ["S", "4c", 0, 0.9248, 0.25], ["S", "8f", 0, 0.3651, 0.5484]], "relaxed_in": "r²SCAN", "starting_structure": "a calculated one from the Open Quantum Materials Database"}, "ground_state": {"method": "r²SCAN", "program": "dft", "energy_above_hull_meV_per_atom": 72, "magnetic_order": "none"}, "notes_on_the_results": {"notes": ["The remaining notes are on the crystal's structure and ground state.", "The crystal's relaxation began in space group Pnma with 24 atoms in the primitive cell, and ended within 0.03 Å of the higher symmetry of space group Cmcm."]}, "run_times": {"this_property": ["r²SCAN single point with band energies (12 atoms, 48 k-points, bands at 42 k-points): 21 s on 4 vCPUs (Intel Xeon).", "r²SCAN single point with band energies, 5 runs (12 atoms, 48 k-points): from 6 s (bands at 250 k-points) to 20 s (bands at 320 k-points) on 16 vCPUs, summing to 64 s.", "BoltzTraP2, band interpolation and Boltzmann transport (12 atoms, 6 bands, 483 irreducible k-points): 11 s on 4 vCPUs (AMD EPYC).", "Together these used 19 vCPU-minutes."]}}